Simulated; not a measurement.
{"formula": "Ag2CdSiSeS3", "space_group": "Cm", "property": "vacancy", "of": {"defect": "Cd vacancy", "ends_as": "Ag on Cd's site beside a vacancy of Ag", "charge": 0}, "method": {"name": "r²SCAN supercell, relaxed in a fixed cell", "program": "dft", "known_error": "In 25 pure metals the vacancy's energy was 0.3 eV from the measured one on average and up to 1.1 eV off, and five vacancies other than O's in compounds with a gap were 0.2 to 1.1 eV too low; no alloy or metallic compound was checked, and of magnetic compounds only two oxides, whose O vacancies were 0.3 and 0.9 eV too high."}, "notes": ["It is in a supercell of 64 atoms that repeats every 11.2 Å.", "In the compound the chemical potential of Cd is at most its element's, and wherever it is lower, the vacancy costs less by as much.", "This functional tends to spread holes that may really be localised, with a distortion and a deep level, and no starting structure was made to localise a single one.", "Only the neutral defect was calculated, though in a crystal with a gap a charged one may cost less.", "The remaining notes are on the crystal's structure and ground state.", "r²SCAN puts Cu's and Ag's filled d levels too high, so such a compound's gap is typically 0.6 to 1.1 eV too narrow, and can close."], "caution": "Some of these results are doubtful; see the notes after them.", "values": {"formation_energy_with_its_atom_put_in_its_element_eV": 2.34, "the_same_with_no_atom_moved_eV": 3.19, "element_as": "hcp Cd (space group P6_3/mmc)", "change_of_net_moment_muB": null}, "structure": {"cell": {"a": 8.005, "b": 7.876, "c": 7.055, "beta": 124.02}, "sites": [["Ag", "4b", 0, 0.2284, 0], ["Cd", "2a", 0.4811, 0, 0.4862], ["Si", "2a", 0.9773, 0, 0.4823], ["Se", "2a", 0.321, 0, 0.7285], ["S", "2a", 0.8676, 0, 0.6972], ["S", "4b", 0.3756, 0.2827, 0.2621]], "relaxed_in": "r²SCAN", "starting_structure": "a calculated one from the Open Quantum Materials Database"}, "ground_state": {"method": "r²SCAN", "program": "dft", "energy_above_hull_meV_per_atom": 25, "magnetic_order": "none"}, "notes_on_the_results": {"notes": ["Relaxing moves the nearest atoms: 3 S by between 0.10 Å inwards and 0.11 Å outwards; 1 Se by 0.11 Å inwards. One Ag atom moves into the empty site and leaves its own, so the defect is an antisite beside a vacancy of Ag. The distances that shorten by 0.4 Å or more, to under 3.6 Å, are 1 Ag–Se from 4.63 to 2.67 Å, 1 Ag–S from 4.74 to 2.54 Å and 1 Ag–S from 6.12 to 2.61 Å.", "It has a moment of 1.02 μB. This cell's electrons don't divide between the spins in whole numbers, as a lone defect's would, so its moment is unsure. The crystal's gap in r²SCAN is 1.22 eV, and the vacancy leaves 2.0 holes in the valence band or near it. Electrons or holes crowd the band of so small a cell, and an estimate of that, 0.12 eV, has been taken off the energy. Even so, the vacancy's energy can lie 0.5 eV from a lone one's.", "A learned potential (PET-OMat) gave DFT its first guess, and found no other low minimum by pushing the atoms around this vacancy. Four further starting structures for DFT had a new bond between two of the vacancy's anions. Those gave no clearly lower form. The potential also relaxed nearby atoms of other elements into the empty site. Only its lowest result was a further starting structure for DFT, with one Ag moved in from 3.9 Å away. That led to the lowest form. No run began with a new bond between the anions around the site that the Ag left, which might lower the form with the moved Ag. A form with the site still empty could persist behind a barrier, which wasn't calculated. Such a search can miss a still lower form. Also relaxed: the same site from its first guess, 0.34 eV higher (its largest move is Se's 0.41 Å and its shortest new contact is Ag–Ag at 3.14 Å); the same site from a starting structure with bonded anions, 0.92 eV higher (its largest move is Se's 1.01 Å and its shortest new contact is S–Se at 2.28 Å); the same site from a starting structure with bonded anions, 1.32 eV higher (its largest move is S's 0.98 Å and its shortest new contact is S–S at 2.12 Å). Part of that comparison is only on the relaxation's coarser k-points."]}, "run_times": {"this_property": ["The learned potential PET-OMat, relaxations of a supercell with a vacancy (63 atoms, 1 defect position): 45 s on 16 vCPUs (AMD EPYC).", "r²SCAN relaxation in a fixed cell, 10 runs (63 atoms, 9 k-points): from 52 s (7 steps) to 2.0 min (spin-polarised, 4 steps) on 16 vCPUs, summing to 13 min.", "r²SCAN single point, 14 runs (63 atoms, spin-polarised): from 56 s to 2.5 min (both of those: 9 k-points) on 16 vCPUs (AMD EPYC), summing to 18 min.", "r²SCAN single point, 2 runs (8 atoms): 6 s (72 k-points) and 14 s (96 k-points) on 4 vCPUs (AMD EPYC).", "r²SCAN relaxation in a fixed cell, 3 runs (9 k-points): from 54 s (64 atoms, 6 steps) to 2.4 min (63 atoms, 4 steps) on 16 vCPUs (Intel Xeon), summing to 4.5 min.", "r²SCAN single point, 6 runs (63 atoms, spin-polarised): from 4.3 min (9 k-points) to 11 min (12 k-points) on 4 vCPUs (Intel Xeon), summing to 46 min.", "Together these used 13 vCPU-hours.", "Its runs, timed or not, include those on the perfect crystal, but not any shared ones behind its element's energy.", "Besides those, the learned potential PET-OMat, relaxations with an atom of another element moved into the empty site: 3 min on 16 vCPUs (Intel Xeon), for 64 vacancies at once."]}}